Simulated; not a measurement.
{"formula": "Cu2HgSiSe3S", "space_group": "Cm", "property": "a calculation that gave no result", "of": {"calculation": "a switching path"}, "method": {"name": "a switching path, for the crystal as relaxed in r²SCAN", "program": "The DFT code for the ground state"}, "notes": ["The remaining notes are on the crystal's structure and ground state.", "r²SCAN puts Cu's and Ag's filled d levels too high, so such a compound's gap is typically 0.6 to 1.1 eV too narrow, and can close."], "structure": {"cell": {"a": 8.026, "b": 8.051, "c": 6.669, "beta": 126.51}, "sites": [["Cu", "4b", 0, 0.2351, 0], ["Hg", "2a", 0.501, 0, 0.4883], ["Si", "2a", 1.0006, 0, 0.4774], ["Se", "2a", 0.6435, 0, 0.2122], ["Se", "4b", 0.1289, 0.2204, 0.7511], ["S", "2a", 0.0912, 0, 0.2314]], "relaxed_in": "r²SCAN", "starting_structure": "a calculated one from the Open Quantum Materials Database"}, "ground_state": {"method": "r²SCAN", "program": "dft", "energy_above_hull_meV_per_atom": 11, "magnetic_order": "none"}, "notes_on_the_results": {"notes": ["The polarisation would be the change from a reference, a non-polar structure halfway to the reversed crystal, and each one that DFT was given couldn't be relaxed, or changed too far as it relaxed. The search found only far references, which take a large shear, or a shift of over 1.2 Å for some atom or 0.56 Å as a root mean square. A real crystal may well not switch by so long a route."]}, "run_times": {"this_calculation": ["The learned potential PET-OMat, screening of polarisation-switching paths (8 atoms, 2 paths): 13 s on 4 vCPUs (AMD EPYC).", "r²SCAN relaxation, 5 runs (8 atoms): from 11 s (245 k-points, 6 steps) to 42 s (240 k-points, 10 steps) on 16 vCPUs, summing to 2.4 min.", "r²SCAN single point (8 atoms, 600 k-points): 44 s on 4 vCPUs (Intel Xeon).", "r²SCAN single point (8 atoms, 560 k-points): 31 s on 16 vCPUs (Intel Xeon).", "Together these used 50 vCPU-minutes."]}}